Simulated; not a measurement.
{"formula": "Mo3Se2S4", "space_group": "P3m1", "property": "electronic permittivity and Born charges", "method": {"name": "HSE06 perturbation theory, with the ions held, on the structure from r²SCAN+rVV10", "program": "dft", "known_error": "In our tests of HSE06 on 19 crystals without moments, the electronic permittivity was typically 2% from the measured one, and at worst 35% too low."}, "notes": ["The indices and the reflectance, at normal incidence, hold well below the gap and above the vibrations, and the polarisability is by Clausius and Mossotti's relation. A single permittivity is a mean over directions, and the single index and the reflectance follow from the mean electronic permittivity. The principal indices are listed lowest first, and the birefringence is their spread.", "Tensors have x along a and y in the plane of a and b, and a Born tensor is that of the atom at its site's listed position, with a row for each direction of the field. An element's sites are numbered in the structure's order.", "The structure's stability wasn't tested in HSE06."], "caution": "Some of these results are doubtful; see the notes after them.", "values": {"electronic_permittivity": 11.3, "refractive_index": 3.36, "principal_refractive_indices": [2.252, 3.796, 3.796], "birefringence": 1.544, "reflectance_below_the_gap": 0.293, "electronic_polarisability_Å3_per_formula_unit": 32.4, "electronic_permittivity_tensor": [[14.4, 0, 0], [0, 14.4, 0], [0, 0, 5.07]], "born_charges_e": [{"site": "Mo1", "mean": -1.44, "tensor": [[-1.89, 0, 0], [0, -1.89, 0], [0, 0, -0.53]]}, {"site": "Mo2", "mean": -0.8, "tensor": [[-0.98, 0, 0], [0, -0.98, 0], [0, 0, -0.43]]}, {"site": "Mo3", "mean": -0.83, "tensor": [[-0.99, 0, 0], [0, -0.99, 0], [0, 0, -0.49]]}, {"site": "Se1", "mean": 0.73, "tensor": [[0.96, 0, 0], [0, 0.96, 0], [0, 0, 0.27]]}, {"site": "Se2", "mean": 0.72, "tensor": [[0.96, 0, 0], [0, 0.96, 0], [0, 0, 0.25]]}, {"site": "S1", "mean": 0.4, "tensor": [[0.49, 0, 0], [0, 0.49, 0], [0, 0, 0.23]]}, {"site": "S2", "mean": 0.42, "tensor": [[0.49, 0, 0], [0, 0.49, 0], [0, 0, 0.27]]}, {"site": "S3", "mean": 0.39, "tensor": [[0.48, 0, 0], [0, 0.48, 0], [0, 0, 0.21]]}, {"site": "S4", "mean": 0.4, "tensor": [[0.49, 0, 0], [0, 0.49, 0], [0, 0, 0.22]]}]}, "structure": {"cell": {"a": 3.214, "c": 19.581}, "sites": [["Mo", "1a", 0, 0, 0], ["Mo", "1a", 0, 0, 0.3572], ["Mo", "1b", "1/3", "2/3", 0.673], ["Se", "1b", "1/3", "2/3", 0.0863], ["Se", "1b", "1/3", "2/3", 0.9137], ["S", "1a", 0, 0, 0.5942], ["S", "1a", 0, 0, 0.7518], ["S", "1b", "1/3", "2/3", 0.2785], ["S", "1b", "1/3", "2/3", 0.436]], "relaxed_in": "r²SCAN+rVV10", "starting_structure": "a calculated one from the Alexandria database"}, "ground_state": {"method": "r²SCAN+rVV10", "program": "dft", "energy_above_hull_meV_per_atom": 20, "magnetic_order": "none"}, "notes_on_the_results": {"notes": ["Where the gap without exact exchange is narrow or closed, as it is here, HSE06's electronic permittivity can be far off.", "The remaining notes are on the crystal's structure and ground state.", "In a separate calculation of its elastic constants at 0 K, a strain lowered the structure's energy, so it came out mechanically unstable. These values are for it undistorted.", "At its size, the gap in r²SCAN+rVV10 is typically 20 to 40% too narrow, by our tests, and can be under half the real one."]}, "run_times": {"this_property": ["HSE06 single point (9 atoms, 98 k-points): 22 s on 16 vCPUs (AMD EPYC).", "HSE06 DFPT permittivity and Born charges with their ground state (9 atoms, 98 k-points, 128-point k-mesh for the field's response in a reduced basis, 1,600-point k-mesh for the sum of the electric susceptibility, 16-point k-mesh for the exact exchange in that response): 23 min on 32 vCPUs (Intel Xeon).", "Together these used 12 vCPU-hours."]}}